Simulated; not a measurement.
{"formula": "Sr(OH)2·H2O", "space_group": "Pmc2_1", "property": "Seebeck coefficient against doping and temperature", "of": {"carriers": "holes"}, "method": {"name": "Boltzmann equation at a constant relaxation time, on r²SCAN's bands with spin–orbit coupling and without rVV10", "program": "The DFT code and BoltzTraP2 26.3.1", "known_error": "In our only tests with gaps over 1 eV in r²SCAN, on three oxides and TiCoSb, whose gaps reach 2.2 eV, it fell short of all 14 measured coefficients, typically by a third."}, "notes": ["BoltzTraP2 interpolated the bands from 142 k-points that symmetry leaves distinct, and misses further points near the edges by about 1 meV.", "Each mass is that of one parabolic band with as many holes and the same conductivity or Seebeck coefficient.", "While one sign of carrier conducts, the coefficient depends on how the relaxation time changes with energy, and not on its length. The second set of values has scattering in proportion to the density of states, which in doped crystals missed measurements by more, nearly always falling short, and sometimes had the wrong sign.", "Doping only moves the Fermi level in the static crystal's bands, which is crude at 10²¹ per cm³. Phonon drag and polarons are left out, and whether the crystal can be so doped or so heated isn't calculated.", "The remaining notes are on the crystal's structure and ground state.", "The gap in r²SCAN+rVV10 is typically 20 to 30% too narrow, by our tests."], "caution": "Some of these results are doubtful; see the notes after them.", "values": {"net_doping_per_cm3": [1e+18, 1e+19, 1e+20, 1e+21], "seebeck_coefficient_microvolt_per_K": {"300 K": [686, 488, 292, 118], "600 K": [777, 579, 382, 193], "900 K": [827, 629, 431, 236]}, "seebeck_coefficient_with_scattering_by_density_of_states_microvolt_per_K": {"300 K": [637, 439, 245, 73], "600 K": [719, 521, 323, 133], "900 K": [769, 570, 372, 177]}, "seebeck_coefficient_by_axis_microvolt_per_K": {"a": {"300 K": [694, 496, 300, 130], "600 K": [791, 592, 395, 206], "900 K": [836, 638, 440, 245]}, "b": {"300 K": [636, 438, 242, 86], "600 K": [794, 596, 402, 244], "900 K": [915, 718, 521, 338]}, "c": {"300 K": [682, 484, 287, 108], "600 K": [762, 563, 366, 175], "900 K": [809, 611, 412, 218]}}, "conductivity_over_relaxation_time_1e18_per_ohm_m_s": {"300 K": [0.0072, 0.072, 0.71, 6.3], "600 K": [0.0057, 0.057, 0.56, 5.2], "900 K": [0.0042, 0.042, 0.42, 3.9]}, "conductivity_over_relaxation_time_by_axis_1e18_per_ohm_m_s": {"a": {"300 K": [0.01, 0.1, 1.0, 9.5], "600 K": [0.0089, 0.088, 0.88, 8.4], "900 K": [0.007, 0.07, 0.7, 6.6]}, "b": {"300 K": [0.00059, 0.0059, 0.055, 0.32], "600 K": [0.00037, 0.0036, 0.036, 0.31], "900 K": [0.00036, 0.0036, 0.036, 0.35]}, "c": {"300 K": [0.011, 0.11, 1.1, 9.0], "600 K": [0.0078, 0.078, 0.77, 6.8], "900 K": [0.0054, 0.054, 0.53, 4.8]}}, "fermi_level_below_the_valence_band_top_eV": {"300 K": [-0.15, -0.09, -0.02, 0.06], "600 K": [-0.35, -0.23, -0.11, 0.02], "900 K": [-0.58, -0.41, -0.23, -0.04]}, "conductivity_mass_in_electron_masses": {"300 K": [3.9, 3.9, 4.0, 4.5], "600 K": [5.0, 5.0, 5.0, 5.5], "900 K": [6.6, 6.6, 6.7, 7.2]}, "seebeck_mass_in_electron_masses": {"300 K": [4.5, 4.5, 4.4, 4.4], "600 K": [4.5, 4.5, 4.5, 4.5], "900 K": [4.4, 4.4, 4.4, 4.4]}, "highest_power_factor_over_relaxation_time_1e10_W_per_m_K2_s": {"300 K": 9.1, "600 K": 19, "900 K": 22}, "doping_at_that_power_factor_per_cm3": {"300 K": 6e+20, "600 K": 1e+21, "900 K": 1e+21}, "seebeck_coefficient_at_that_power_factor_microvolt_per_K": {"300 K": 156, "600 K": 193, "900 K": 236}, "gap_of_these_bands_eV": 5.1}, "structure": {"cell": {"a": 3.646, "b": 6.117, "c": 6.578}, "sites": [["Sr", "2a", 0, 0.1317, 0], ["O", "2a", 0, 0.2837, 0.3767], ["O", "2b", 0.5, 0.0632, 0.7162], ["O", "2b", 0.5, 0.4426, 0.011], ["H", "2b", 0.5, 0.2029, 0.648], ["H", "2b", 0.5, 0.4696, 0.1556], ["H", "4c", 0.2091, 0.3766, 0.4245]], "relaxed_in": "r²SCAN+rVV10", "starting_structure": "a calculated one from the Materials Project"}, "ground_state": {"method": "r²SCAN+rVV10", "program": "dft", "energy_above_hull_meV_per_atom": 0, "magnetic_order": "none"}, "notes_on_the_results": {"notes": ["The bands have a gap of 5.10 eV, against a gap of 5.11 eV without spin–orbit coupling.", "Within 0.3 eV of their top, the valence bands have maxima at the zone-boundary point k = (0, 0.5, 0) (one valley), at Γ (one valley, 0.12 eV lower) and at a point near k = (0.19, 0, 0.5) (2 valleys, 0.21 eV lower). Here k is in the reciprocal axes of the conventional cell. Valleys with a barrier of under 15 meV between them count as one.", "The values without an axis are for grains of all orientations side by side. It can conduct under 5% as well along b as it does at best, so the coefficient there is of little use.", "The highest power factor is sought among the dopings of 10¹⁷ to 10²¹ per cm³ that give the coefficient the carriers' own sign, and leave the Fermi level within 0.5 eV of the gap. At 600 and 900 K it is still rising at one of those limits.", "The remaining notes are on the crystal's structure and ground state.", "Learned potentials relaxed some other structures of this formula and put them higher, and DFT didn't calculate them, so one may still be lower."]}, "run_times": {"this_property": ["r²SCAN single point, 2 runs (16 atoms): 5 s (60 k-points) and 10 s (240 k-points) on 4 vCPUs (AMD EPYC).", "r²SCAN single point with band energies (16 atoms, 60 k-points, bands at 102 k-points): 7 s on 16 vCPUs (AMD EPYC).", "r²SCAN single point with band energies (16 atoms, 60 k-points, bands at 15 k-points): 5 s on 4 vCPUs (AMD EPYC).", "r²SCAN+SOC single point with band energies, 3 runs (16 atoms, 60 k-points): from 9 s (bands at 31 k-points) to 17 s (bands at 83 k-points) on 16 vCPUs (AMD EPYC), summing to 39 s.", "BoltzTraP2, band interpolation and Boltzmann transport (16 atoms, 18 bands, 142 irreducible k-points): 8 s on 4 vCPUs (AMD EPYC).", "BoltzTraP2, band interpolation and search for valleys (16 atoms, 18 bands, 142 irreducible k-points): 3 s on 4 vCPUs (AMD EPYC).", "Together these used 14 vCPU-minutes."]}}